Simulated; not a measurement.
{"film": "hydrogenated amorphous silicon carbonitride (SiCN:H) with 39% H", "guest": "Ca", "method": "Plane-wave PAW DFT in our DFT code, at Γ, in fixed periodic cells with one added atom of the guest. Many starts were proposed by a learned potential, and r²SCAN found every structure here, with a cutoff of 330 eV, coarse grids and a held total spin. Energies are single points at those structures, with a free spin and the program's search for lower electronic states, in r²SCAN, r²SCAN+rVV10 and PBEsol at 570 eV, and in HSE06 and DD-PBE0 at 510 eV. (The cutoffs are smooth, and the program's warnings quote their upper ends, 10% higher.) Another method may prefer another site, spin or path than r²SCAN's. DD-PBE0 is PBE0 with 1/ε∞ of exact exchange, here 0.3. A full shell with a wide gap was tested for a magnetic state only in r²SCAN. There is no spin–orbit coupling, and no thermal or zero-point term. A cell's highest filled and lowest empty Kohn–Sham levels are given where they lie at the guest, shifted for its images, which can put them outside the gap.", "cells": "The film is modelled by 5 periodic cells, with no surface, which were chosen from 12 for a low energy and a wide gap. Each was built from chosen groups, with no dangling bond, by Wooten, Winer and Weaire's bond switching on our own rough springs, at a chosen 1.9 g/cm³, so its chemistry is assumed, and a deposited film has more defects. The learned potential PET-MAD-S 1.6 then relaxed each, with or without a brief anneal, and kept whichever of 50 or more local disturbances lowered it, and r²SCAN+rVV10 relaxed it to zero stress. This record uses 4 of them.", "check_against_measurements": "We found no measured energy of solution or charge level to check these against. Ten ions' bonds in silica, two silicate glasses and As₂Se₃ were a mean of 3.7% from those in X-ray absorption, and mostly too long, which missed our mark of 3%. The measured ions have compensating charges nearby, which these lack, and six are in a glass of another composition.", "known_errors": "Cells scatter by a median 0.14 eV, and in 10 trials another seed's first search moved the stablest energy by a mean of 0.15 eV (each about 6% of a typical one), and at worst by 0.65 eV. In cells four times as large, 9 energies at charge +1 moved by a mean of 0.02 eV (about 1%), 16 at +2 by 0.10 eV (2%), and 10 at higher charges by 0.25 eV (5%), and at worst by 0.53 eV. About a tenth of charged sites have a potential that is centred away from the guest, and can be further off. VASP's r²SCAN, at the same structures, differed from 21 energies of solution by a mean of 0.04 eV (1.5%). A search twice as hard found a site over 0.1 eV lower for 16 of 81 charges, and ended that much higher for 3. Real films have rarer and deeper sites, and other defects, than a few small cells do, and their density may differ.", "film_alone": {"atoms_in_a_cell": {"Si": 36, "N": 22, "C": 28, "H": 54}, "density_g_per_cm3": 1.89, "r²SCAN_permittivity_at_Γ_as_a_median_of_three_cells": {"static": 4.92, "optical": 3.31}, "gap_at_Γ_eV": {"r²SCAN": 4.04, "r²SCAN+rVV10": 3.95, "PBEsol": 3.52, "HSE06": 4.76, "DD-PBE0": 5.89}}, "definitions": "An energy of solution is that of moving one atom from its own crystal (fcc Ca, relaxed in each semilocal method on a dense mesh), or from the vacuum, to the lowest site found in a cell. Any electrons go to or from the middle of that method's gap. A real contact sets another Fermi level, and each eV higher adds the charge × 1 eV, so a negative energy needn't mean that the metal dissolves. A charge is the whole cell's, and needn't be the guest's oxidation state. Its images are corrected by Kumagai and Oba's scheme. Charges from 0 to +2 were tried. A learned potential relaxed over 100 starts in a cell, in its voids and its bonds, and at each charge r²SCAN relaxed the lowest few and some others. In cell 3 r²SCAN also started from low sites found there for Cd. The guest replaces no atom, so a slow reaction with the film could end lower. A charge has values only if r²SCAN leaves no loose electron, hole or spin in the film in at least half of the cells, though the film's own bonds may take up or give a pair of electrons. A level under 0 or over the gap lies in a band. Two of the film's atoms count as bonded up to 0.33 Å over their covalent radii's sum, unless both are Si, Ge, B or P and they share two or more N, O or C neighbours. A bond is listed as broken or made only if their distance also changes by over 0.5 Å, and a metal's contacts with metals, Si or Ge aren't listed.", "stablest_charge_at_mid-gap": {"r²SCAN": "0", "r²SCAN+rVV10": "0", "PBEsol": "0", "HSE06": "0", "DD-PBE0": "0"}, "its_mean_energy_of_solution_eV": {"from_its_crystal": {"r²SCAN": -0.73, "r²SCAN+rVV10": -0.87, "PBEsol": -0.58}, "from_the_free_atom": {"r²SCAN": -2.84, "r²SCAN+rVV10": -3.11, "PBEsol": -2.69, "HSE06": -2.3, "DD-PBE0": -2.32}}, "mean_charge_levels_over_the_valence_edge_eV": {"r²SCAN": {"+2/0": 1.55}, "r²SCAN+rVV10": {"+2/0": 1.56}, "PBEsol": {"+2/0": 1.43}, "HSE06": {"+2/0": 2.1}, "DD-PBE0": {"+2/0": 2.7}}, "methods_agree_on": {"the_stablest_charge": true, "the_sign_from_its_crystal": true, "the_sign_from_the_free_atom": true}, "by_charge": {"0": {"mean_from_its_crystal_eV": {"r²SCAN": -0.73, "r²SCAN+rVV10": -0.87, "PBEsol": -0.58}, "mean_from_the_free_atom_eV": {"r²SCAN": -2.84, "r²SCAN+rVV10": -3.11, "PBEsol": -2.69, "HSE06": -2.3, "DD-PBE0": -2.32}, "r²SCAN_lowest_sites": {"cell 1": {"from_its_crystal_eV": -0.54, "film's_bonds_changed": {"broken": {"Si–N": 1, "C–H": 1}, "made": {"Si–H": 1}}, "neighbours_Å": "H 2.31, C 2.45, N 2.45, H 2.47, N 2.53, N 2.53, N 2.64, Si 2.75, N 2.88", "guest's_Bader_charge_e": 1.52, "cell's_moment_μB": 0, "highest_filled_level": {"over_the_film's_valence_edge_eV": 0.22, "share_on_the_guest": 0.06}, "atoms_within_3.6_Å_of_the_guest_xyz": "H 1.10 0.75 -1.89; C 0.14 -1.69 -1.76; N -1.85 0.78 1.40; H -1.19 1.44 -1.61; N 0.61 -1.37 2.04; N 0.77 1.38 1.98; N -2.13 -1.54 -0.27; Si 1.71 -0.14 2.14; N 2.77 -0.14 0.77; Si -0.83 -2.70 -0.64; C -1.91 0.85 -2.21; H -2.35 1.62 1.12; Si -2.94 -0.48 0.86; Si -0.84 1.32 2.74; Si -1.10 -0.83 -2.87; C 1.85 0.97 -2.63; H -0.14 -3.36 0.48"}, "cell 2": {"from_its_crystal_eV": -0.78, "film's_bonds_changed": {"broken": {"Si–N": 2, "Si–C": 1}, "made": {"Si–Si": 1, "Si–N": 1}}, "neighbours_Å": "N 2.20, H 2.33, N 2.44, C 2.54", "guest's_Bader_charge_e": 1.56, "cell's_moment_μB": 0, "atoms_within_3.6_Å_of_the_guest_xyz": "N 0.57 0.08 -2.13; H 0.22 -1.00 2.09; N -2.26 -0.93 0.04; C -1.35 1.99 0.82; H 1.24 2.45 1.04; C -0.67 -0.94 2.73; H 1.17 -2.69 -0.91; Si -2.31 -1.12 1.82; Si 0.17 1.54 -2.86; Si -0.07 2.81 1.71; N -0.98 -3.15 0.40; Si -2.11 2.53 -0.75; Si 1.89 -0.77 -2.74; N -1.43 2.07 -2.32; H 1.66 2.73 -1.32; Si -2.29 -2.56 -0.59; N 3.02 -1.09 -1.40"}, "cell 3": {"from_its_crystal_eV": -0.65, "film's_bonds_changed": {"broken": {"N–H": 1}}, "neighbours_Å": "H 2.05, N 2.29, N 2.53", "guest's_Bader_charge_e": 1.57, "cell's_moment_μB": 0, "highest_filled_level": {"over_the_film's_valence_edge_eV": 0.47, "share_on_the_guest": 0.08}, "atoms_within_3.6_Å_of_the_guest_xyz": "H -1.70 0.55 -1.01; N -0.49 -0.47 2.18; N 2.18 -0.90 -0.92; H -0.62 -2.50 0.73; H 2.01 1.63 1.12; H -0.48 2.41 -1.77; H 0.44 3.05 -0.39; Si -0.59 -2.15 2.20; H 2.49 -0.33 1.94; Si 2.26 0.04 -2.38; H -0.57 -2.18 -2.43; N 2.28 1.61 -1.80; H -3.20 -0.01 1.11; C -0.10 3.32 -1.29"}, "cell 4": {"from_its_crystal_eV": -0.95, "film's_bonds_changed": {"broken": {"Si–C": 1}}, "neighbours_Å": "H 2.45, C 2.48, H 2.49, Si 2.74", "guest's_Bader_charge_e": 1.47, "cell's_moment_μB": 0, "highest_filled_level": {"over_the_film's_valence_edge_eV": 1.06, "share_on_the_guest": 0.13}, "atoms_within_3.6_Å_of_the_guest_xyz": "H 1.38 -0.77 1.87; C 1.83 1.22 -1.15; H -1.88 1.30 -0.97; Si -0.63 2.43 1.09; C -2.21 1.65 0.03; H 1.19 -2.46 -0.62; C 2.40 -0.37 1.74; H 0.39 -2.08 -2.18; Si 3.03 0.38 -0.04; C 1.27 -2.54 -1.72; H -0.41 0.86 -3.28; H -2.80 -1.50 -1.42"}}}, "+1": {"mean_from_its_crystal_eV": {"r²SCAN": 0.16, "r²SCAN+rVV10": -0.05, "PBEsol": 0.13}, "mean_from_the_free_atom_eV": {"r²SCAN": -1.94, "r²SCAN+rVV10": -2.28, "PBEsol": -1.97, "HSE06": -1.53, "DD-PBE0": -1.59}, "r²SCAN_lowest_sites": {"cell 1": {"from_its_crystal_eV": 0.31, "charge_correction_in_that_eV": 0.38, "film's_bonds_changed": {"broken": {"Si–N": 1}}, "neighbours_Å": "N 2.33, N 2.49, N 2.56, N 2.65, H 2.66, N 2.73", "guest's_Bader_charge_e": 1.58, "cell's_moment_μB": 1.0, "guest's_Hirshfeld_moment_μB": 0.01, "highest_filled_level": {"over_the_film's_valence_edge_eV": -0.13, "share_on_the_guest": 0.01}, "lowest_empty_level": {"over_the_film's_valence_edge_eV": 2.13, "share_on_the_guest": 0.02}, "atoms_within_3.6_Å_of_the_guest_xyz": "N -1.86 -1.39 0.20; N 1.32 -1.20 1.75; N 2.10 0.88 -1.18; N 1.73 -1.77 -0.96; H 0.28 1.47 2.19; H -2.35 1.05 -0.74; H -1.01 2.11 -1.33; H 1.59 1.95 1.03; N 0.20 -0.41 -2.70; C -1.84 1.47 -1.62; H -2.73 -0.90 0.43; Si 1.48 -2.58 0.57; H -2.31 -1.48 -1.48; C 1.08 2.19 1.97; Si 1.32 0.93 -2.77; Si -1.49 0.08 -2.89; Si 3.09 -0.58 -0.95; H 2.66 1.71 -1.01; Si 0.95 -2.01 -2.53; Si -1.66 -2.75 1.19"}, "cell 2": {"from_its_crystal_eV": 0.16, "charge_correction_in_that_eV": 0.36, "film's_bonds_changed": {"broken": {"Si–C": 1, "C–H": 1}, "made": {"Si–N": 1, "C–H": 1}}, "neighbours_Å": "H 2.37, N 2.53, N 2.54, C 2.56, N 2.85", "guest's_Bader_charge_e": 1.58, "cell's_moment_μB": 1.0, "guest's_Hirshfeld_moment_μB": 0.02, "atoms_within_3.6_Å_of_the_guest_xyz": "H 1.81 -1.50 0.32; N 1.06 1.10 2.02; N -1.31 -1.85 -1.13; C -2.00 -0.18 1.58; H 1.90 0.85 1.49; N 0.30 -1.57 2.36; H -2.27 1.76 -0.43; H 1.63 -1.35 -2.10; N 1.72 -0.38 -2.42; Si 1.35 -2.52 1.37; Si -2.09 -0.74 -2.27; N -0.95 0.38 -3.07; H -0.04 3.28 -0.04; Si -1.45 -1.77 2.41; Si 0.84 -0.15 3.26; H 2.75 1.99 -0.16; Si -1.75 1.23 2.76; Si -3.46 -0.26 0.51; N -3.28 0.02 -1.23; Si -0.18 -3.28 -1.34; H 0.96 -2.71 -2.14"}, "cell 3": {"from_its_crystal_eV": 0.64, "charge_correction_in_that_eV": 0.39, "film's_bonds_changed": "none", "neighbours_Å": "N 2.42, H 2.50, H 2.52, N 2.54, N 2.84", "guest's_Bader_charge_e": 1.15, "cell's_moment_μB": 1.0, "guest's_Hirshfeld_moment_μB": 0.48, "atoms_within_3.6_Å_of_the_guest_xyz": "N 1.85 -1.26 -0.92; H 1.75 1.31 1.20; H -1.77 -0.51 1.72; N -0.91 -0.82 2.22; H 0.06 2.73 -0.39; N 1.88 1.23 -1.73; H -0.83 2.05 -1.79; H 2.16 -0.68 1.93; Si 1.93 -0.32 -2.38; H -1.00 -2.85 0.72; C -0.48 2.97 -1.30; C 2.29 2.19 0.83; H 1.58 3.00 0.67; H -0.20 2.18 2.68; Si -0.95 -2.59 2.19; H 1.68 1.96 -2.43; C 2.84 -1.47 1.62"}, "cell 4": {"from_its_crystal_eV": -0.45, "charge_correction_in_that_eV": 0.37, "film's_bonds_changed": {"broken": {"Si–C": 1}}, "neighbours_Å": "H 2.15, H 2.35, N 2.43, N 2.47, N 2.49, H 2.51", "guest's_Bader_charge_e": 1.5, "cell's_moment_μB": 1.0, "atoms_within_3.6_Å_of_the_guest_xyz": "H 0.53 1.81 1.03; H -1.75 1.24 -0.97; N -1.94 -1.24 -0.78; N 1.53 -1.91 -0.33; N -0.83 -1.59 1.74; H 0.71 0.83 -2.25; C 1.72 0.41 -2.13; Si -2.75 0.31 -0.24; H 2.55 -0.31 1.09; H 2.26 0.96 -1.35; C 1.97 -0.36 2.01; Si 1.07 1.24 2.33; H 2.38 -1.74 0.19; Si 1.77 -1.47 -1.99; C -2.56 0.61 1.53; Si -1.75 -2.48 0.51; Si 0.80 -1.89 2.35; Si -1.63 -0.31 2.79; Si -1.53 -1.65 -2.49; C -0.22 0.78 3.49; C 0.33 -2.28 -2.76"}}}, "+2": {"mean_from_its_crystal_eV": {"r²SCAN": 0.2, "r²SCAN+rVV10": -0.03, "PBEsol": 0.08}, "mean_from_the_free_atom_eV": {"r²SCAN": -1.91, "r²SCAN+rVV10": -2.27, "PBEsol": -2.03, "HSE06": -1.75, "DD-PBE0": -1.84}, "r²SCAN_lowest_sites": {"cell 1": {"from_its_crystal_eV": 0.38, "charge_correction_in_that_eV": 1.34, "film's_bonds_changed": "none", "neighbours_Å": "N 2.44, N 2.45, N 2.49, H 2.54, H 2.65", "guest's_Bader_charge_e": 1.62, "cell's_moment_μB": 0, "lowest_empty_level": {"over_the_film's_valence_edge_eV": 2.16, "share_on_the_guest": 0.36}, "atoms_within_3.6_Å_of_the_guest_xyz": "N 1.92 -1.47 0.32; N 1.09 -0.52 -2.13; N -1.21 -2.17 -0.19; H 0.61 2.06 1.35; H -1.72 -0.41 1.97; H -2.10 1.72 0.08; H 2.68 -0.80 0.47; H -1.83 -2.18 0.62; H -1.63 0.59 -2.43; H -1.01 2.70 -0.94; Si 1.91 -1.98 -1.39; C -1.63 2.71 -0.04; H 1.69 2.72 -1.11; Si -0.59 3.01 1.51; Si -0.10 -0.98 -3.44"}, "cell 2": {"from_its_crystal_eV": -0.27, "charge_correction_in_that_eV": 1.32, "film's_bonds_changed": {"broken": {"Si–C": 1, "C–H": 1}, "made": {"Si–N": 1, "C–H": 1}}, "neighbours_Å": "H 2.40, N 2.50, C 2.55, N 2.67, N 2.86", "guest's_Bader_charge_e": 1.59, "cell's_moment_μB": 0, "highest_filled_level": {"over_the_film's_valence_edge_eV": -1.28, "share_on_the_guest": 0.05}, "atoms_within_3.6_Å_of_the_guest_xyz": "H 1.79 -1.57 0.27; N 1.07 1.03 2.00; H 1.92 0.79 1.48; C -1.99 -0.25 1.57; N -1.33 -2.01 -1.14; H -2.27 1.68 -0.45; N 0.31 -1.63 2.33; H 1.69 -1.37 -2.04; N 1.74 -0.43 -2.43; N -0.94 0.26 -3.05; Si 1.35 -2.58 1.33; H -0.02 3.20 -0.04; Si -2.09 -0.86 -2.29; Si -1.44 -1.84 2.39; H 2.76 1.92 -0.18; Si 0.85 -0.22 3.25; Si -1.73 1.16 2.76; N -3.26 -0.08 -1.23; Si -3.45 -0.30 0.52; H 0.32 2.86 -2.13; Si -0.07 -3.29 -1.43"}, "cell 3": {"from_its_crystal_eV": 0.81, "charge_correction_in_that_eV": 1.51, "film's_bonds_changed": "none", "neighbours_Å": "H 2.31, N 2.34, H 2.60, N 2.60, N 2.60", "guest's_Bader_charge_e": 1.65, "cell's_moment_μB": 0, "atoms_within_3.6_Å_of_the_guest_xyz": "H 1.62 1.06 1.25; N 1.54 -1.44 -1.01; H -0.24 2.55 -0.46; N 1.58 1.02 -1.80; N -1.23 -0.97 2.08; H 1.84 -0.89 1.86; H -1.06 1.79 -1.89; H -2.15 -0.70 1.71; C 2.02 1.95 0.76; Si 1.62 -0.52 -2.49; H 1.25 2.71 0.63; C -0.78 2.72 -1.38; H -0.50 2.01 2.58; H 1.39 1.77 -2.48; H -1.36 -3.04 0.62; C 2.52 -1.67 1.52; Si 3.15 -1.32 -0.18; Si 2.93 1.56 -0.81"}, "cell 4": {"from_its_crystal_eV": -0.13, "charge_correction_in_that_eV": 1.34, "film's_bonds_changed": "none", "neighbours_Å": "N 2.35, H 2.46, N 2.57, N 2.65, N 2.73, N 2.86", "guest's_Bader_charge_e": 1.61, "cell's_moment_μB": 0, "atoms_within_3.6_Å_of_the_guest_xyz": "N -2.24 -0.58 -0.40; H 0.18 1.71 1.76; N -0.41 1.72 -1.87; N -0.77 -2.45 0.66; N 0.29 -0.64 2.64; N -2.08 1.94 0.27; H 2.15 -1.91 0.04; H 1.94 -1.37 1.70; Si -2.87 0.51 0.78; Si -0.49 0.90 2.85; H 0.35 2.40 -1.94; H -0.23 -3.20 0.23; H -1.74 2.53 1.01; Si -0.33 -2.31 2.35; Si -2.37 -2.33 -0.09; H 1.22 -0.61 3.04; C 2.56 -1.96 1.05; C -2.28 0.49 2.50; Si -1.92 2.56 -1.31; H -1.24 -1.55 -2.83; Si -0.53 0.82 -3.38; Si -2.96 -0.09 -1.93"}}}}, "doubts": ["Some of these results are doubtful; see the notes after them."], "notes_on_the_results": {"doubts": ["No lower charge than the stablest was tried.", "At charge +1 in cell 2, in r²SCAN, r²SCAN+rVV10, PBEsol, HSE06 and DD-PBE0, an electron lies in the film, away from the guest.", "At charge +1 in cell 4, in r²SCAN, r²SCAN+rVV10, PBEsol, HSE06 and DD-PBE0, much of the spin lies in the film, away from the guest.", "At charge +1 in cell 4, the film ends 0.07 eV lower in r²SCAN once the guest is taken out again, and that gain isn't counted.", "At charge +2 in cell 4, the film ends 0.07 eV lower in r²SCAN once the guest is taken out again, and that gain isn't counted."]}, "run_times": ["the guest's starting places, by geometry alone, 4 runs: 14 to 23 s each on 4 vCPUs (AMD EPYC).", "relaxations with a learned potential, and not DFT, 24 runs (141 atoms): 4 to 38 s each on one shared H100.", "relaxations at each charge, in r²SCAN at the searches' cutoff, in our DFT code, 4 runs (141 atoms): 777 to 1,221 s each on 8 vCPUs (AMD EPYC).", "single points in r²SCAN, then r²SCAN+rVV10, then PBEsol, with the search for lower states, in our DFT code, 16 runs (140 to 141 atoms): 51 to 297 s each on 8 vCPUs (AMD EPYC, Intel Xeon).", "single points in HSE06, then DD-PBE0, with the search for lower states, in our DFT code, 10 runs (140 to 141 atoms): 12 to 24 s each on one H200.", "relaxations of the film with the guest taken out, in r²SCAN at the searches' cutoff, in our DFT code, 4 runs (140 atoms): 401 to 812 s each on 4 vCPUs (AMD EPYC, Intel Xeon).", "single points in r²SCAN, with the search for lower states, in our DFT code, 3 runs (140 atoms): 28 to 225 s each on 8 vCPUs (AMD EPYC, Intel Xeon).", "single points in HSE06, then DD-PBE0, with the search for lower states, in our DFT code, 6 runs (141 atoms): 83 to 809 s each on 16 vCPUs (AMD EPYC, AMD EPYC 9755, Intel Xeon).", "relaxations at each charge, in r²SCAN at the searches' cutoff, in our DFT code, 3 runs (141 atoms): 75 to 158 s each on 4 vCPUs (AMD EPYC 9755).", "the free atom in r²SCAN, in our DFT code (1 atoms): 54 s on 8 vCPUs (AMD EPYC).", "the free atom in r²SCAN+rVV10, in our DFT code (1 atoms): 56 s on 8 vCPUs (AMD EPYC).", "the free atom in PBEsol, in our DFT code (1 atoms): 7 s on 8 vCPUs (AMD EPYC).", "the free atom in HSE06, in our DFT code (1 atoms): 33 s on 8 vCPUs (AMD EPYC).", "the free atom in DD-PBE0, in our DFT code (1 atoms): 58 s on 8 vCPUs (AMD EPYC).", "the guest's own crystal, relaxed in r²SCAN, in our DFT code (1 atoms): 35 s on 8 vCPUs (AMD EPYC).", "the guest's own crystal, relaxed in r²SCAN+rVV10, in our DFT code (1 atoms): 47 s on 8 vCPUs (AMD EPYC).", "the guest's own crystal, relaxed in PBEsol, in our DFT code (1 atoms): 14 s on 8 vCPUs (AMD EPYC)."]}